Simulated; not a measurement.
{"formula": "Hf2TiNi3PdAs4", "space_group": "Pm", "property": "plasma frequency and Fermi velocity", "method": {"name": "r²SCAN", "program": "The DFT code and BoltzTraP2 26.3.1", "known_error": "In our tests on 28 metals, its plasma frequencies missed the measured ones by 13% in the median and were mostly too high, most of all in the magnets Fe and FeSn, at 1.7 and 2.6 times the measured."}, "notes": ["BoltzTraP2 interpolated the bands from 2352 irreducible k-points. The sums over the Fermi surface are at 300 K, without spin–orbit coupling. The plasma frequency is Drude's, unscreened. All electrons are taken to have one mean free path λ, which isn't calculated. Correlations that make electrons heavier are left out."], "caution": "Some of these results are doubtful; see the notes after them.", "values": {"plasma_frequency_eV": 0.88, "rms_fermi_velocity_1e5_m_per_s": 2.19, "resistivity_times_mean_free_path_1e-16_ohm_m2": 153, "lowest_plasma_frequency_eV": 0.66, "highest_plasma_frequency_eV": 1.08, "resistivity_times_mean_free_path_along_best_axis_1e-16_ohm_m2": 104, "resistivity_times_mean_free_path_along_worst_axis_1e-16_ohm_m2": 252}, "structure": {"cell": {"a": 6.311, "b": 3.761, "c": 7.356, "beta": 91.12}, "sites": [["Hf", "1a", 0, 0, 0], ["Hf", "1b", 0.0707, 0.5, 0.3718], ["Ti", "1a", 0.5004, 0, 0.8724], ["Ni", "1a", 0.3833, 0, 0.2491], ["Ni", "1b", 0.1765, 0.5, 0.7472], ["Ni", "1b", 0.6767, 0.5, 0.1279], ["Pd", "1a", 0.9049, 0, 0.6221], ["As", "1a", 0.3157, 0, 0.568], ["As", "1a", 0.7584, 0, 0.3046], ["As", "1b", 0.3029, 0.5, 0.0586], ["As", "1b", 0.7661, 0.5, 0.813]], "relaxed_in": "r²SCAN", "starting_structure": "a calculated one from the Open Quantum Materials Database"}, "ground_state": {"method": "r²SCAN", "program": "dft", "energy_above_hull_meV_per_atom": 19, "magnetic_order": "none"}, "notes_on_the_results": {"notes": ["The plasma frequency is 1.08 eV along b, 0.84 at 6° from [101] and 0.66 at 3° from [10−1], with a root mean square of 0.88. On their own k-mesh, these sums have 0.097 states per eV and atom at the Fermi level.", "The resistivity times λ is 104 × 10⁻¹⁶ Ω m² along b, 166 at 5° from [101] and 252 at 4° from [10−1], with a harmonic mean of 153.", "In this method it has few carriers, whose number rests on a slight overlap of the bands, so these figures are only rough."]}, "run_times": {"this_property": ["r²SCAN single point with band energies, 8 runs (11 atoms, 270 k-points): from 19 s (bands at 124 k-points) to 77 s (bands at 1,176 k-points) on 16 vCPUs (AMD EPYC), summing to 6.5 min.", "BoltzTraP2, band interpolation and Boltzmann transport, 4 runs (11 atoms, 5 bands): from 2 s (124 irreducible k-points) to 24 s (2,352 irreducible k-points) on 4 vCPUs (AMD EPYC), summing to 35 s.", "Together these used 1.8 vCPU-hours."]}}